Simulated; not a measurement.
{"formula": "Sr3Mn2ZrO9", "space_group": "P-3m1", "property": "altermagnetism and spin splitting", "method": {"name": "r²SCAN+U (U = 1.7 eV on Mn)", "program": "dft", "known_error": "Its classing of a given order agreed with a second analysis for all 137 antiferromagnets in our tests, so it is as sure as the calculated order and structure."}, "notes": ["In the calculated order, spins are opposed in all of the Mn–Mn pairs at 3.86 Å and in none at 5.51 Å. The real crystal's pattern can be another.", "The remaining notes are on the crystal's structure and ground state.", "In our tests on oxides, the gap in r²SCAN with a U missed measured ones by 0.5 eV on average, and was about as often too wide as too narrow.", "r²SCAN+U can choose the wrong magnetic order, or give one to a crystal that really has none."], "structure": {"cell": {"a": 5.514, "c": 6.796}, "sites": [["Sr", "1a", 0, 0, 0], ["Sr", "2d", "1/3", "2/3", 0.3158], ["Mn", "2d", "1/3", "2/3", 0.8392], ["Zr", "1b", 0, 0, 0.5], ["O", "3e", 0.5, 0, 0], ["O", "6i", 0.1741, 0.8259, 0.6781]], "relaxed_in": "r²SCAN+U (U = 1.7 eV on Mn)", "starting_structure": "a calculated one from the Alexandria database"}, "values": {"is_altermagnet": false, "largest_spin_moment_within_a_sphere_μB": 2.53}, "ground_state": {"method": "r²SCAN+U", "program": "dft", "energy_above_hull_meV_per_atom": 13, "magnetic_order": "antiferromagnetic"}, "notes_on_the_results": {"notes": ["It isn't an altermagnet, since an inversion takes one spin's atoms to the other's, which makes the two spins' bands the same at every k-point. None of the orders that were searched is one."]}}